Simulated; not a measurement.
{"formula": "ScHf2Pd3", "space_group": "Imma", "property": "electric field gradients and quadrupole couplings", "method": {"name": "r²SCAN", "program": "our DFT code", "known_error": "In our tests on 74 crystals, 83 quadrupole couplings of various elements lay typically 10% from the measured ones, and within 25% four times in five, though small ones can be far off."}, "notes": ["The gradients are for atoms at rest. Vzz is the tensor's principal value of largest size. A coupling is the size of eQVzz/h, for the isotope's tabulated quadrupole moment Q (Stone, IAEA, INDC(NDS)-0833, 2021). A site's number counts its element's sites in the structure's order.", "Spin–orbit coupling is left out, which can move the gradients at and beside Hf. In our tests it moved some heavy elements' by next to nothing, and Bi's in Bi₂Se₃ by over half."], "caution": "Some of these results are doubtful; see the notes after them.", "structure": {"cell": {"a": 4.622, "b": 6.716, "c": 14.142}, "sites": [["Sc", "4e", 0, 0.25, 0.1726], ["Hf", "4e", 0, 0.25, 0.4931], ["Hf", "4e", 0, 0.25, 0.8321], ["Pd", "4a", 0, 0, 0], ["Pd", "8h", 0, 0.0224, 0.6531]], "relaxed_in": "r²SCAN", "starting_structure": "a calculated one from the Alexandria database"}, "values": {"sites": {"Sc": {"Vzz_1e21_V_per_m2": -0.66, "asymmetry": 0.36, "Vzz_axis": "along b", "isotope": "45Sc", "quadrupole_coupling_size_MHz": 3.49, "highest_NQR_line_MHz": 0.739}, "Hf1": {"Vzz_1e21_V_per_m2": 6.22, "asymmetry": 0.48, "isotope": "177Hf", "quadrupole_coupling_size_MHz": 507, "highest_NQR_line_MHz": 106}, "Hf2": {"Vzz_1e21_V_per_m2": -7.21, "asymmetry": 0.55, "isotope": "177Hf", "quadrupole_coupling_size_MHz": 587, "highest_NQR_line_MHz": 122}, "Pd1": {"Vzz_1e21_V_per_m2": -2.79, "asymmetry": 0.66, "isotope": "105Pd", "quadrupole_coupling_size_MHz": 44.5, "highest_NQR_line_MHz": 12.4}, "Pd2": {"Vzz_1e21_V_per_m2": -2.25, "asymmetry": 0.54, "isotope": "105Pd", "quadrupole_coupling_size_MHz": 35.9, "highest_NQR_line_MHz": 10.2}}}, "ground_state": {"method": "r²SCAN", "program": "our DFT code", "energy_above_hull_meV_per_atom": 55, "magnetic_order": "none"}, "notes_on_the_results": {"notes": ["At Sc, a coarser mesh of k-points changes the gradient by 11%.", "The gradient at Pd1 and Pd2 is what is left of large parts that cancel. In our repeats of gradients over 0.3 × 10²¹ V/m² that passed our other checks, our DFT code's and VASP's sizes differed by over a quarter at 3 of 36 sites of Pd and 12 of 55 of Pt.", "At Hf1, Hf2, Pd1 and Pd2, a coarser mesh of k-points may change the gradient by up to a quarter, or by 0.04 × 10²¹ V/m² where it is small."]}, "run_times": {"this_property": ["Our DFT code, r²SCAN single point with electric field gradients, 2 runs (12 atoms): 24 s (432 k-points) and 33 s (960 k-points) on 16 vCPUs (Intel Xeon)."]}}